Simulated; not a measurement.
{"formula": "EuAu2GaAl", "space_group": "P4/nmm", "property": "Mössbauer parameters", "of": {"nucleus": "197Au"}, "method": {"name": "r²SCAN", "program": "dft", "known_error": "Those of linear gold(I) were 11 to 38% too small, and those of square-planar gold(III) up to 1.9 mm/s off, most of all where the measured one is near zero. These runs use the DFT code's usual PAW data, as the ground state did."}, "notes": ["The hyperfine field rests on the calculated magnetic order, leaves out its orbital and dipolar parts, which can be as large, and isn't given as a value. It has hardly been tested at this nucleus, and may be several times off.", "Spin–orbit coupling is left out, which can move the gradients at and beside Eu and Au. In our tests it moved some heavy elements' by next to nothing, and Bi's in Bi₂Se₃ by over half.", "The gradients are those of the magnetic state, whose order, uneven filling of the orbitals or slight distortion can give a site a gradient or an asymmetry that the structure's symmetry forbids.", "The line was fitted to shifts from −1.47 to +2.45 mm/s, so one outside that range may be further off.", "The remaining notes are on the crystal's structure and ground state.", "r²SCAN puts Eu's filled 4f levels too high, which narrows the gap of a compound of divalent Eu or closes it, and its volume can be 5% too small.", "r²SCAN can choose the wrong magnetic order in a metal."], "caution": "Some of these results are doubtful; see the notes after them.", "values": {"sites": {"Au1": {"isomer_shift_mm_per_s": null, "quadrupole_splitting_mm_per_s": -0.15, "Vzz_1e21_V_per_m2": -1.42, "asymmetry": 0.07, "Vzz_axis": "along c", "contact_hyperfine_field_T": null}, "Au2": {"isomer_shift_mm_per_s": null, "quadrupole_splitting_mm_per_s": 0.4, "Vzz_1e21_V_per_m2": 3.74, "asymmetry": 0.18, "Vzz_axis": "along c (towards a neighbouring Ga)", "contact_hyperfine_field_T": null}}}, "structure": {"origin_choice": 2, "cell": {"a": 4.396, "c": 10.668}, "sites": [["Eu", "2c", 0.25, 0.25, 0.2462], ["Au", "2a", 0.75, 0.25, 0], ["Au", "2c", 0.25, 0.25, 0.6283], ["Ga", "2c", 0.25, 0.25, 0.8672], ["Al", "2b", 0.75, 0.25, 0.5]], "relaxed_in": "r²SCAN", "starting_structure": "a calculated one from the Open Quantum Materials Database"}, "ground_state": {"method": "r²SCAN", "program": "dft", "energy_above_hull_meV_per_atom": 0, "magnetic_order": "antiferromagnetic"}, "notes_on_the_results": {"notes": ["The parameters are for atoms at rest. Velocities are for the γ ray of 77.3 keV. The splitting has the sign of eQVzz, for the ground level's tabulated quadrupole moment Q of +547 mb (Stone, IAEA, INDC(NDS)-0833, 2021). A site's number counts its element's sites in the structure's order.", "At Au1 the isomer shift comes out as +3.46 mm/s.", "At Au1, a coarser mesh of k-points changes the quadrupole splitting by 0.01 mm/s.", "At Au1 the calculation gives a contact hyperfine field of zero.", "At Au2 the isomer shift comes out as +5.33 mm/s.", "At Au2 the calculation gives a contact hyperfine field of size 9.7 T.", "By Löwdin's projections in the DFT code, Au1's d orbitals hold 9.59 electrons, and dxy + dx²−y² − (dxz + dyz)/2 − dz² is +0.02, with z along the axis of Vzz; Au2's d orbitals hold 9.54 electrons, and dxy + dx²−y² − (dxz + dyz)/2 − dz² is 0.00, with z along the axis of Vzz. These counts move charge from anions to cations, so they compare only between sites with like neighbours, and to about 0.03 electron. A positive imbalance makes Vzz more positive, but uneven p orbitals, which aren't counted, often outweigh it.", "The isomer shift is against a source in Pt, from the density at the nucleus by a straight line that is fitted to the measured shifts of 12 sites. It misses those by nearly a fifth of their range, so the shift isn't given as a value.", "The remaining notes are on the crystal's structure and ground state.", "Spin–orbit coupling takes the ground state's density of states at the Fermi level from 0.63 to 0.89 per eV per atom. So large a change may come from a sharp peak, and is then unreliable."]}, "run_times": {"this_property": ["r²SCAN single point with electric field gradients (20 atoms, 486 k-points, spin-polarised): 5.7 min on 16 vCPUs (Intel Xeon).", "r²SCAN single point with electric field gradients on a coarser k-mesh as a check (20 atoms, 216 k-points, spin-polarised): 9.2 min on 4 vCPUs (Intel Xeon).", "r²SCAN single point (20 atoms, 216 k-points, spin-polarised): 63 s on 16 vCPUs (Intel Xeon).", "Together these used 2.4 vCPU-hours."]}}